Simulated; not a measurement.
{"formula": "ThTcAl", "space_group": "Pnma", "property": "electric field gradients and quadrupole couplings", "method": {"name": "r²SCAN", "program": "dft", "known_error": "In our tests on 74 crystals, 83 quadrupole couplings of various elements lay typically 10% from the measured ones, and within 25% four times in five, though small ones can be far off."}, "notes": ["The gradients are for atoms at rest. Vzz is the tensor's principal value of largest size. A coupling is the size of eQVzz/h, for the isotope's tabulated quadrupole moment Q (Stone, IAEA, INDC(NDS)-0833, 2021).", "Spin–orbit coupling is left out, which can move the gradients at and beside Th. In our tests it moved some heavy elements' by next to nothing, and Bi's in Bi₂Se₃ by over half.", "We haven't compared a gradient at Th with measurement, so the known error doesn't cover it."], "caution": "Some of these results are doubtful; see the notes after them.", "structure": {"cell": {"a": 7.398, "b": 4.823, "c": 6.99}, "sites": [["Th", "4c", 0.0379, 0.25, 0.1979], ["Tc", "4c", 0.349, 0.25, 0.9703], ["Al", "4c", 0.1916, 0.25, 0.6279]], "relaxed_in": "r²SCAN", "starting_structure": "a calculated one from the Open Quantum Materials Database"}, "values": {"sites": {"Th": {"Vzz_1e21_V_per_m2": 71.2, "asymmetry": 0.08, "isotope": "229Th", "quadrupole_coupling_size_MHz": 5351, "highest_NQR_line_MHz": 1603}, "Tc": {"Vzz_1e21_V_per_m2": -7.43, "asymmetry": 0.32, "isotope": "99Tc", "quadrupole_coupling_size_MHz": 23.2, "highest_NQR_line_MHz": 3.83}, "Al": {"Vzz_1e21_V_per_m2": 2.2, "asymmetry": 0.41, "Vzz_axis": "at 56° to its shortest bond (to Tc)", "isotope": "27Al", "quadrupole_coupling_size_MHz": 7.82, "highest_NQR_line_MHz": 2.27}}}, "ground_state": {"method": "r²SCAN", "program": "dft", "energy_above_hull_meV_per_atom": 0, "magnetic_order": "none"}, "notes_on_the_results": {"notes": ["By Löwdin's projections, Al's p orbital along the axis of Vzz holds 0.70 electrons, and the two across it 0.75 each on average. These counts move charge from anions to cations, so they compare only between sites with like neighbours, and to about 0.03 electron. In our tests an imbalance of under 0.2 electron followed the gradient poorly.", "At Th and Tc, a coarser mesh of k-points may change the gradient by up to a quarter, or by 0.04 × 10²¹ V/m² where it is small."]}, "run_times": {"this_property": ["r²SCAN single point with electric field gradients (12 atoms, 756 k-points): 10 s on 16 vCPUs (AMD EPYC).", "r²SCAN single point with electric field gradients (12 atoms, 350 k-points): 17 s on 4 vCPUs (AMD EPYC).", "r²SCAN single point (12 atoms, 350 k-points): 24 s on 4 vCPUs (AMD EPYC).", "Together these used 5.4 vCPU-minutes."]}}